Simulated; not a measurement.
{"formula": "(NH4)2NaFeF6", "space_group": "Fm-3m", "property": "Bader charges", "method": {"name": "r²SCAN+U (U = 2.5 eV on Fe), with Bader's analysis of the density", "program": "our DFT code", "known_error": "In our tests on over 100 crystals, our DFT code's and VASP's mean charges of an element differed by 0.01 e in the median, and by about 0.3 e at most, in perchlorates, where our DFT code's match a calculation with all the electrons."}, "notes": ["A Bader charge is not an oxidation state: in a salt it's usually smaller, and in an alloy it also counts how the atoms share the space.", "Our own script averages the atoms' charges, and gives any maximum of the density on a bond between two like atoms of a non-metal or metalloid to those atoms.", "The remaining notes are on the crystal's structure and ground state.", "In our tests on five chlorides and bromides, the gap in r²SCAN with a U was up to 1.5 eV too narrow. We have tested no fluoride, whose gap may be several eV too narrow.", "r²SCAN+U can choose the wrong magnetic order, or give one to a crystal that really has none."], "structure": {"cell": {"a": 8.525}, "sites": [["Na", "4a", 0, 0, 0], ["Fe", "4b", 0.5, 0.5, 0.5], ["N", "8c", 0.25, 0.25, 0.25], ["H", "32f", 0.3191, 0.3191, 0.3191], ["F", "24e", 0.2727, 0, 0]], "relaxed_in": "r²SCAN+U (U = 2.5 eV on Fe)", "starting_structure": "a calculated one from the Materials Project"}, "values": {"mean_charges_e": {"Na": 0.91, "Fe": 2.1, "N": -1.13, "H": 0.5, "F": -0.8}, "mean_basin_volumes_Å3": {"Na": 8.3, "Fe": 7.0, "N": 14.7, "H": 2.3, "F": 15.3}}, "ground_state": {"method": "r²SCAN+U", "program": "our DFT code", "energy_above_hull_meV_per_atom": 5, "magnetic_order": "antiferromagnetic"}, "run_times": {"this_property": ["Our DFT code, r²SCAN+U single point with Bader charges (36 atoms, 108 k-points, spin-polarised): 21 s on 16 vCPUs (AMD EPYC)."]}}